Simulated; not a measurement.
{"formula": "Na2LiIrBr6", "space_group": "R3", "property": "relaxed structure and formation energy", "method": {"name": "r²SCAN+rVV10", "program": "dft"}, "notes": ["A learned potential took the relaxation's first steps, and DFT finished it. No distortion of lower symmetry was looked for, except any that an order of spins or orbitals brings, so the crystal may be unstable against one.", "The values with spin–orbit coupling rest on a further run, with no atom moved. All the others leave it out.", "The hull is built from a list of measured and predicted phases of these elements, in the same method. Most of those were relaxed by a learned potential and then loosely by DFT, which in a few left the potential's cell as it was.", "In our tests the cohesive energies of 22 transition metals missed by 0.4 eV per atom on average, and a compound carries its elements' errors in proportion.", "A label such as Na1 counts that element's sites, in the structure's order.", "The formation energy is relative to bcc Na, bcc Li, fcc Ir and solid Br₂.", "Our list of phases has no other structure of this formula, so none was compared.", "In our tests on compounds of Rh, Ir, Pd, Pt or Au with oxygen or a halogen, the gap in r²SCAN+rVV10 was typically 30 to 50% narrower than HSE06's, which may itself be too wide.", "With spin–orbit coupling a gap in r²SCAN+rVV10 is usually too narrow, so it needn't be nearer the real one than the gap without."], "structure": {"cell": {"a": 6.771, "c": 20.161}, "sites": [["Na", "3a", 0, 0, 0], ["Na", "3a", 0, 0, 0.4956], ["Li", "3a", 0, 0, 0.1656], ["Ir", "3a", 0, 0, 0.8248], ["Br", "9b", 0.0028, 0.3032, 0.7525], ["Br", "9b", 0.0186, 0.7097, 0.8984]], "relaxed_in": "r²SCAN+rVV10", "before_relaxation": {"source": "a calculated one from the Alexandria database", "space_group": "R3", "cell": {"a": 6.918, "c": 21.13}, "sites": [["Na", "3a", 0, 0, 0], ["Na", "3a", 0, 0, 0.4954], ["Li", "3a", 0, 0, 0.167], ["Ir", "3a", 0, 0, 0.8266], ["Br", "9b", 0.0113, 0.3054, 0.758], ["Br", "9b", 0.0151, 0.7129, 0.8973]]}}, "values": {"formation_energy_eV_per_atom": -1.173, "energy_above_hull_meV_per_atom": 48, "cohesive_energy_eV_per_atom": 3.21, "band_gap_eV": 2.32, "gap_is_direct": true, "least_direct_gap_eV": 2.32, "density_g_per_cm3": 4.51, "volume_Å3_per_atom": 26.68, "magnetic_order": "none", "formation_energy_with_spin_orbit_eV_per_atom": -1.171, "band_gap_with_spin_orbit_eV": 2.13, "least_direct_gap_with_spin_orbit_eV": 2.13, "dimensions_of_bonding": 3, "is_polar": true, "nearest_neighbours_Å": {"Ir–Br": 2.51, "Li–Br": 2.65, "Na–Br": 2.84}, "neighbours": {"Na1": "6 Br (3 at 2.88 and 3 at 2.92 Å) [NaBr₆ octahedron, angles 75 to 99°]", "Na2": "6 Br at 2.84 Å [NaBr₆ octahedron, angles 80 to 98°]", "Li": "6 Br (3 at 2.65 and 3 at 2.85 Å) [LiBr₆ octahedron, angles 79 to 97°]", "Ir": "6 Br (3 at 2.51 and 3 at 2.52 Å) [IrBr₆ octahedron]", "Br1": "1 Ir at 2.51 Å, 2 Na at 2.84 and 2.92 Å and 1 Li at 2.85 Å", "Br2": "1 Ir at 2.52 Å, 1 Li at 2.65 Å and 2 Na at 2.84 and 2.88 Å"}, "shortest_distances_of_other_pairs_Å": {"Na–Li": 3.34, "Na–Ir": 3.53, "Li–Ir": 3.91}, "lowest_mixture_of_other_formulas": [{"formula": "IrBr3", "space_group": "C2/m", "share_of_atoms": 0.4, "formation_energy_eV_per_atom": -0.386, "structure_is_from": "the Materials Project"}, {"formula": "NaBr", "space_group": "Fm-3m", "share_of_atoms": 0.4, "formation_energy_eV_per_atom": -1.8, "structure_is_from": "the Materials Project"}, {"formula": "LiBr", "space_group": "Fm-3m", "share_of_atoms": 0.2, "formation_energy_eV_per_atom": -1.736, "structure_is_from": "the Materials Project"}], "energy_above_that_mixture_meV_per_atom": 48}, "notes_on_the_results": {"notes": ["Through its 6 Br, Na1 shares faces with 1 Li and 1 Ir, and corners with 6 Na (Na–Br–Na 124 to 131°), 3 Li and 3 Ir. Through its 6 Br, Na2 shares edges with 3 Li and 3 Ir, and corners with 6 Na (Na–Br–Na 124 to 131°). Through its 6 Br, Li shares a face with 1 Na, edges with 3 Na and 3 Ir, and corners with 3 Na. Through its 6 Br, Ir shares a face with 1 Na, edges with 3 Na and 3 Li, and corners with 3 Na.", "No moments survive from a start with parallel spins.", "The band gap is direct, at a point near k = (0.11, 0.33, 1.03). The valence bands are as high at the zone-boundary point k = (0, 0.5, 1), to within 0.01 eV. Here k is in the reciprocal axes of the conventional cell."], "on_the_method": {"known_error": "On compounds with a large volume per atom in our tests, it missed measured formation enthalpies by 0.06 eV per atom and volumes by 1.7% on average. Its competing phases and elements may have used any of our builds. Put on one zero, their energies agreed within 0.13 meV per atom in nine of ten, but about one magnetic run in fifty ended in another state."}}, "run_times": {"relaxation_and_ground_state": ["The learned potential PET-MAD, first guess at the structure, which DFT may not use (10 atoms): 15 s on 4 vCPUs (AMD EPYC).", "r²SCAN+rVV10 single point, 3 runs (10 atoms): from 8 s (25 k-points) to 27 s (196 k-points) on 4 vCPUs (Intel Xeon), summing to 52 s.", "r²SCAN+rVV10 relaxation (10 atoms, 50 k-points, 6 steps): 10 s on 16 vCPUs (Intel Xeon).", "r²SCAN+rVV10 single point with band energies, 2 runs (10 atoms, 50 k-points): 23 s (bands at 37 k-points) and 28 s (bands at 39 k-points) on 4 vCPUs (Intel Xeon).", "r²SCAN+rVV10+SOC single point with band energies, 2 runs (10 atoms, 25 k-points): 10 s (with a search for the band edges over many further k-points) and 14 s (bands at 11 k-points) on 16 vCPUs (Intel Xeon).", "Together these used 17 vCPU-minutes."]}}